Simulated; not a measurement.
{"formula": "Pd13Al5", "space_group": "C2/m", "property": "relaxed structure and formation energy", "method": {"name": "r²SCAN", "program": "dft", "known_error": "On alloys and other crystals with few anions or none in our tests, it missed measured formation enthalpies by 0.05 eV per atom and volumes by 1.5% on average. Its competing phases and elements may have used any of our builds. Put on one zero, their energies agreed within 0.13 meV per atom in nine of ten, but about one magnetic run in fifty ended in another state."}, "notes": ["A learned potential took the relaxation's first steps, and DFT finished it. No distortion of lower symmetry was looked for, except any that an order of spins or orbitals brings, so the crystal may be unstable against one.", "The hull is built from a list of measured and predicted phases of these elements, in the same method. Most of those were relaxed by a learned potential and then loosely by DFT, which in a few left the potential's cell as it was.", "In our tests the cohesive energies of 22 transition metals missed by 0.4 eV per atom on average, and a compound carries its elements' errors in proportion.", "The states at the Fermi level are averaged over about 0.1 eV.", "A label such as Pd1 counts that element's sites, in the structure's order.", "The formation energy is relative to fcc Pd (ferromagnetic in r²SCAN, unlike the real metal; the moments lower that metal by about 10 meV per Pd atom) and fcc Al.", "Our list of phases has no other structure of this formula, so none was compared."], "structure": {"cell": {"a": 24.3, "b": 4.03, "c": 5.435, "beta": 102.12}, "sites": [["Pd", "2a", 0, 0, 0], ["Pd", "4i", 0.113, 0, 0.6212], ["Pd", "4i", 0.2131, 0, 0.092], ["Pd", "4i", 0.2242, 0, 0.6089], ["Pd", "4i", 0.3402, 0, 0.6762], ["Pd", "4i", 0.4304, 0, 0.13], ["Pd", "4i", 0.4545, 0, 0.653], ["Al", "2c", 0, 0, 0.5], ["Al", "4i", 0.1062, 0, 0.1372], ["Al", "4i", 0.3242, 0, 0.1863]], "relaxed_in": "r²SCAN", "before_relaxation": {"source": "a guess, made by putting other elements into another crystal's structure, and relaxing or resizing it with learned potentials", "space_group": "C2/m", "cell": {"a": 24.298, "b": 4.034, "c": 5.437, "beta": 102.16}, "sites": [["Pd", "2a", 0, 0, 0], ["Pd", "4i", 0.1129, 0, 0.618], ["Pd", "4i", 0.2139, 0, 0.0907], ["Pd", "4i", 0.2244, 0, 0.6068], ["Pd", "4i", 0.3401, 0, 0.6798], ["Pd", "4i", 0.431, 0, 0.1352], ["Pd", "4i", 0.4542, 0, 0.6572], ["Al", "2c", 0, 0, 0.5], ["Al", "4i", 0.107, 0, 0.1309], ["Al", "4i", 0.3252, 0, 0.1863]]}}, "values": {"formation_energy_eV_per_atom": -0.714, "energy_above_hull_meV_per_atom": 0, "cohesive_energy_eV_per_atom": 4.67, "band_gap_eV": 0.0, "states_at_fermi_level_per_eV_per_atom": 0.24, "unenhanced_sommerfeld_coefficient_mJ_per_K2_per_mol_of_atoms": 0.57, "density_g_per_cm3": 9.69, "volume_Å3_per_atom": 14.45, "magnetic_order": "none", "dimensions_of_bonding": 3, "is_polar": false, "nearest_neighbours_Å": {"Pd–Al": 2.5}, "neighbours": {"Pd1 and Pd3": "4 Al at 2.53 to 2.72 Å and 8 Pd at 2.70 to 3.01 Å", "Pd2": "5 Al at 2.60 to 2.84 Å and 7 Pd at 2.72 to 2.96 Å", "Pd4": "2 Al at 2.69 Å and 10 Pd at 2.70 to 2.83 Å [cuboctahedron]", "Pd5": "4 Al (2 at 2.50, 1 at 2.61 and 1 at 2.88 Å) and 9 Pd at 2.77 to 2.96 Å", "Pd6": "5 Al (2 at 2.53, 1 at 2.66 and 2 at 3.09 Å) and 8 Pd at 2.76 to 2.94 Å", "Pd7": "4 Al (2 at 2.52 and 2 at 2.87 Å) and 9 Pd at 2.78 to 3.03 Å", "Al1": "12 Pd (8 at 2.52 to 2.72 and 4 at 3.09 Å) [distorted cuboctahedron]", "Al2 and Al3": "10 Pd at 2.50 to 2.88 Å"}, "shortest_distances_of_other_pairs_Å": {"Al–Al": 3.36}, "lowest_mixture_of_other_formulas": [{"formula": "Pd5Al2", "space_group": "Pnma", "share_of_atoms": 0.933, "formation_energy_eV_per_atom": -0.731, "structure_is_by_analogy": true}, {"formula": "Pd5Al", "space_group": "Pnma", "share_of_atoms": 0.067, "formation_energy_eV_per_atom": -0.463, "structure_is_from": "the Materials Project"}], "energy_above_that_mixture_meV_per_atom": -1}, "notes_on_the_results": {"notes": ["The relaxed crystal is itself among the listed phases, one built by analogy with a form of Pd₁₃Ga₅.", "No lower state came from starting with parallel or opposed spins."]}, "run_times": {"relaxation_and_ground_state": ["The learned potential PET-MAD, first guess at the structure, which DFT may not use (18 atoms): 12 s on 4 vCPUs (AMD EPYC).", "r²SCAN single point (18 atoms, 49 k-points, spin-polarised): 26 s on 4 vCPUs (AMD EPYC).", "r²SCAN single point, 12 runs: from 4 s (18 atoms, 150 k-points, light settings) to 58 s (36 atoms, 80 k-points, spin-polarised, light settings) on 16 vCPUs (AMD EPYC), summing to 4.3 min.", "r²SCAN relaxation, 2 runs (18 atoms): 18 s (160 k-points, 5 steps) and 40 s (405 k-points, 4 steps) on 16 vCPUs (AMD EPYC).", "r²SCAN single point with band energies (18 atoms, 200 k-points, bands at 264 k-points): 38 s on 16 vCPUs (AMD EPYC).", "Together these used 97 vCPU-minutes."]}}